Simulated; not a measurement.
{"formula": "Na2PdPtIn4", "space_group": "Amm2", "property": "orbital make-up of the electronic states", "method": {"name": "r²SCAN, with Löwdin's projections of the states", "program": "our DFT code", "known_error": "In our tests on 61 crystals, our DFT code and VASP agreed within 0.05 eV on a centre and 1 point on a share nine times in ten, but another choice of orbitals often changes a share by 10 to 60% of itself, and typically moves a centre by 0.1 eV, or by 0.3 for an early metal's d and 0.7 for a metal's p."}, "notes": ["Our DFT code projects the states on free atoms' orbitals, made orthogonal by Löwdin's method, and our own script averages over energy, so counts and shares are approximate.", "A shell's centre is the mean energy of the middle 80% of its filled states, over all its element's atoms, and its marks are the means around their 10% and 90% points. Its count includes its share of the bonds, so a formally empty shell has one too.", "Energies are from the Fermi level, and states are counted down to −12 eV, or −17 for In 5s and In 5p. A shell may have gaps between its marks, so its centre is a mean and needn't be a level. Weight in a distant band can pull a mark far out, and the centre too.", "Densities of states are of both spins, and are converged to about 5%, except beside narrow peaks and in dips. Those at the Fermi level are averaged over about 0.1 eV, so beside a steep edge they take in its tail.", "The rest of the states lies in shells that aren't named, such as most elements' outer s, or in no orbital, as between the atoms. Most metals' empty p shells aren't projected on, so their neighbours' counts and shares take in part of that weight.", "These states are calculated without spin–orbit coupling, which would split In 5p and Pt 5d."], "structure": {"cell": {"a": 7.96, "b": 4.264, "c": 10.363}, "sites": [["Na", "2a", 0, 0, 0], ["Na", "2b", 0.5, 0, 0.1297], ["Pd", "2a", 0, 0, 0.2828], ["Pt", "2b", 0.5, 0, 0.8463], ["In", "4c", 0.1991, 0, 0.7076], ["In", "4c", 0.3011, 0, 0.4205]], "relaxed_in": "r²SCAN", "starting_structure": "a calculated one from the Open Quantum Materials Database"}, "values": {"filled_shells": {"Pd 4d": {"electrons_per_atom": 9.4, "centre_eV": -3.04, "lower_mark_eV": -4.1, "upper_mark_eV": -2.1}, "Pt 5d": {"electrons_per_atom": 9.1, "centre_eV": -3.07, "lower_mark_eV": -4.4, "upper_mark_eV": -1.9}, "In 5s": {"electrons_per_atom": 1.2, "centre_eV": -5.57, "lower_mark_eV": -8.1, "upper_mark_eV": -1.5}, "In 5p": {"electrons_per_atom": 2.1, "centre_eV": -2.83, "lower_mark_eV": -6.5, "upper_mark_eV": -0.4}}, "states_at_the_fermi_level_per_eV_per_atom": 0.37, "mean_states_per_eV_per_atom_in_ranges_from_the_fermi_level": {"−1.5 to 0 eV": 0.36, "−0.3 to 0 eV": 0.42, "0 to 0.3 eV": 0.36, "0 to 1.5 eV": 0.31}, "shares_at_the_fermi_level_percent": {"In 5p": 67, "In 5s": 10, "Pt 5d": 8, "Pd 4d": 6, "the rest": 9}, "states_at_the_fermi_level_per_eV_per_atom_of_its_element": {"Pd 4d": 0.17, "Pt 5d": 0.25, "In 5s": 0.075, "In 5p": 0.5}}, "ground_state": {"method": "r²SCAN", "program": "our DFT code", "energy_above_hull_meV_per_atom": 5, "magnetic_order": "none"}, "notes_on_the_results": {"notes": ["Within 1.5 eV of the Fermi level the density of states, per eV and atom and averaged over about 0.1 eV, is highest (0.44) at −0.25 eV. Within 1.5 eV of the Fermi level it is lowest (0.25) at +1.25 eV."]}, "run_times": {"this_property": ["Our DFT code, r²SCAN single point with density of states (8 atoms, 405 k-points, 2,601-point k-mesh for the density of states): 80 s on 16 vCPUs (Intel Xeon)."]}}